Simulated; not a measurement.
{"formula": "MnPt5", "space_group": "C2/m", "property": "relaxed structure and formation energy", "method": {"name": "r²SCAN", "program": "our DFT code", "known_error": "On magnetic metals in our tests, it missed measured formation enthalpies by 0.08 eV per atom and volumes by 2% on average. Its competing phases and elements may have used any of our builds. Put on one zero, their energies agreed within 0.13 meV per atom in nine of ten, but about one magnetic run in fifty ended in another state."}, "notes": ["A learned potential took the relaxation's first steps, and DFT finished it. No distortion of lower symmetry was looked for, except any that an order of spins or orbitals brings, so the crystal may be unstable against one.", "The values with spin–orbit coupling rest on a further run, with no atom moved and the spins started along c. All the others leave it out. In our tests on six compounds, our DFT code and VASP differed by 0.01 eV per atom on average in the coupling's effect on the formation energy.", "The hull is built from a list of measured and predicted phases of these elements, in the same method. Most of those were relaxed by a learned potential and then loosely by DFT, which in a few left the potential's cell as it was.", "In our tests the cohesive energies of 22 transition metals missed by 0.4 eV per atom on average, and a compound carries its elements' errors in proportion.", "The states at the Fermi level are averaged over about 0.1 eV.", "A label such as Pt1 counts that element's sites, in the structure's order.", "The formation energy is relative to antiferromagnetic δ-Mn (lower in r²SCAN than its usual form) and fcc Pt.", "r²SCAN can give a metal moments that are too large, or that the real one lacks, and can choose the wrong order."], "values": {"formation_energy_eV_per_atom": -0.316, "energy_above_hull_meV_per_atom": 41, "cohesive_energy_eV_per_atom": 5.59, "band_gap_eV": 0.0, "states_at_fermi_level_per_eV_per_atom": 1.07, "unenhanced_sommerfeld_coefficient_mJ_per_K2_per_mol_of_atoms": 2.52, "density_g_per_cm3": 18.86, "volume_Å3_per_atom": 15.12, "magnetic_order": "antiferromagnetic", "kind_of_order_is_decided_in_this_method": true, "net_moment_μB_per_formula_unit": 0.0, "formation_energy_with_spin_orbit_eV_per_atom": -0.301, "band_gap_with_spin_orbit_eV": 0.0, "states_at_fermi_level_with_spin_orbit_per_eV_per_atom": 1.02, "dimensions_of_bonding": 3, "is_polar": false, "nearest_neighbours_Å": {"Mn–Pt": 2.71, "Pt–Pt": 2.74}, "neighbours": {"Mn": "10 Pt (4 at 2.71, 2 at 2.76 and 4 at 2.78 Å) and 2 Mn at 2.78 Å [cuboctahedron]", "Pt1": "10 Pt (4 at 2.74, 4 at 2.77 and 2 at 2.78 Å) and 2 Mn at 2.76 Å [cuboctahedron]", "Pt2": "10 Pt at 2.74 to 2.83 Å and 2 Mn at 2.78 Å [cuboctahedron]", "Pt3": "2 Mn at 2.71 Å and 10 Pt at 2.74 to 2.90 Å [cuboctahedron]"}, "lowest_mixture_of_other_formulas": [{"formula": "MnPt7", "space_group": "Fm-3m", "share_of_atoms": 0.667, "formation_energy_eV_per_atom": -0.272, "structure_is_from": "OQMD"}, {"formula": "MnPt3", "space_group": "Pm-3m", "share_of_atoms": 0.333, "formation_energy_eV_per_atom": -0.515, "structure_is_from": "the Materials Project"}], "energy_above_that_mixture_meV_per_atom": 37}, "structure": {"cell": {"a": 12.165, "b": 2.778, "c": 5.522, "beta": 103.48}, "sites": [["Mn", "2a", 0, 0, 0], ["Pt", "2c", 0, 0, 0.5], ["Pt", "4i", 0.3336, 0, 0.1668], ["Pt", "4i", 0.3398, 0, 0.6731]], "relaxed_in": "r²SCAN", "before_relaxation": {"source": "a calculated one from the Alexandria database", "space_group": "C2/m", "cell": {"a": 12.071, "b": 2.809, "c": 5.615, "beta": 103.79}, "sites": [["Mn", "2a", 0, 0, 0], ["Pt", "2c", 0, 0, 0.5], ["Pt", "4i", 0.3353, 0, 0.1654], ["Pt", "4i", 0.3395, 0, 0.6734]]}}, "notes_on_the_results": {"notes": ["The crystal lies 41 meV per atom above another structure of this formula, one from Alexandria in space group Cmmm. That structure has a formation energy of −0.357 eV per atom and 15.1 Å³ per atom, and is listed with 6 atoms in its primitive cell. On its own mesh of k-points, that structure's gap is zero in r²SCAN."]}, "run_times": {"relaxation_and_ground_state": ["The learned potential PET-OMat, first guess at the structure, which DFT may not use (6 atoms): 11 s on 4 vCPUs (AMD EPYC).", "Our DFT code, r²SCAN single point, 3 runs (6 atoms, spin-polarised): from 11 s (96 k-points) to 20 s (560 k-points, light settings) on 4 vCPUs (AMD EPYC), summing to 50 s.", "Our DFT code, r²SCAN single point, 13 runs (spin-polarised): from 8 s (6 atoms, 600 k-points, light settings) to 93 s (24 atoms, 160 k-points, light settings) on 16 vCPUs (AMD EPYC), summing to 5.7 min.", "Our DFT code, r²SCAN relaxation, 4 runs (spin-polarised): from 15 s (6 atoms, 450 k-points, 5 steps) to 68 s (12 atoms, 560 k-points, 4 steps) on 16 vCPUs (AMD EPYC), summing to 2.2 min.", "Our DFT code, r²SCAN single point with band energies, 2 runs (12 atoms, 560 k-points, bands at 350 k-points, spin-polarised): 60 to 78 s each on 16 vCPUs (AMD EPYC).", "Our DFT code, r²SCAN single point with density of states (12 atoms, 120 k-points, 960-point k-mesh for the density of states, spin-polarised): 28 s on 16 vCPUs (AMD EPYC).", "Our DFT code, r²SCAN+SOC single point with density of states (12 atoms, 120 k-points, 960-point k-mesh for the density of states): 3.1 min on 16 vCPUs (AMD EPYC).", "Together these used 3.7 vCPU-hours."]}}